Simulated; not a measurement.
{"formula": "GeO2", "space_group": "Pbcn", "property": "point defect", "of": {"defect": "interstitial O"}, "method": {"name": "HSE06 supercell at one k-point, with the atoms held where r²SCAN left them after a search in PBEsol, and corrected for its size", "program": "VASP 6.6.1, with our DFT code for the band gap and the permittivities, and pydefect 0.10.1 for the correction", "known_error": "This sort of defect wasn't checked systematically, but donors' levels deeper than 0.1 eV were 0.3 eV from measured ones on average, and anion vacancies' 0.5 eV."}, "notes": ["Charges from +2 to −2 were calculated, in a supercell of 96 atoms whose images lie 10.1 Å apart. There, at one mean-value k-point, away from Γ, VASP relaxed 19 defect structures with PBEsol, and then, with r²SCAN, the best at each charge that the defect held. A relaxation stops, often at its first step in the second functional, once it is predicted to gain under 4 meV more in the first or 8 meV in the second, and that gain is counted. One that runs out of steps may have up to 50 meV left. The size correction (after Kumagai and Oba) uses a static permittivity of 12.0 to 13.7 by axis.", "Each charge's spin was chosen in PBEsol, at a k-point that splits degenerate levels, so a higher one may be the true one. Only the nearest neighbours are listed, so longer bonds may be left out.", "The remaining notes are on the crystal's structure and ground state.", "The gap in r²SCAN is typically 20 to 30% too narrow, by our tests."], "caution": "Some of these results are doubtful; see the notes after them.", "values": {"host_band_gap_eV": 3.98, "stable_charges": [1, 0], "further_charges_may_be_stable": true, "transition_levels": [{"charges": "+1/0", "above_valence_band_eV": 1.37, "below_conduction_band_eV": 2.61}]}, "structure": {"cell": {"a": 4.31, "b": 5.326, "c": 4.771}, "sites": [["Ge", "4c", 0, 0.1578, 0.25], ["O", "8d", 0.2319, 0.1133, 0.5794]], "relaxed_in": "r²SCAN", "starting_structure": "a calculated one from the Materials Project"}, "ground_state": {"method": "r²SCAN", "program": "our DFT code", "energy_above_hull_meV_per_atom": 36, "magnetic_order": "none"}, "notes_on_the_results": {"notes": ["VASP then ran HSE06 on three of the defect's structures and on the perfect cell, with the atoms held. Those are the states that were stable in r²SCAN or might become so, and the hybrid hasn't tested any other charge. The valence-band top is the perfect cell's highest level, moved by r²SCAN's step from its k-point to the true top, and the gap of 4.0 eV is HSE06's by our DFT code.", "The study in r²SCAN has these doubts. At a charge of +2, but for the move of the valence-band top to HSE06's, holes are bound hardly more deeply than in the perfect crystal, if at all, and may lie on the host. So that charge isn't counted. Whether a charge more positive than +1 is stable isn't known, since that turns on an energy that this method can't give. The hybrid ran only on its structures, so a level beside a charge of +2 isn't settled here either.", "As the Fermi level rises through the gap, the defect's charge goes from +1 to 0. (+1/0) lies 1.37 eV above the valence-band top and 2.61 eV below the conduction-band bottom. No negative state was found to be stable in the gap.", "Counting from the valence-band top, the study from r²SCAN's energies, in the same gap, has (+2/+1) at 0.53 eV; (+1/0) at 1.59 eV. Not all of that study's levels are settled.", "At a charge of 0, it has 1 O at 1.41 Å. At a charge of +1, with one unpaired electron and 49% of the atoms' spin on one O, it has 1 O at 1.34 Å.", "At a charge of +2, HSE06 leaves a force of 1.8 eV/Å, net of any in the perfect cell, on an atom of a localised state that misses being stable by 0.21 eV, so that state might gain up to some tenths of an eV by relaxing.", "HSE06 often makes so wide a gap too narrow, by a few tenths of an eV or, in the widest, by over 2 eV, so levels may lie further from one edge or both than is given, and one just inside the true gap may be missed.", "The remaining notes are on the crystal's structure and ground state.", "The crystal lies 36 meV per atom above another structure of this formula, one from the Materials Project in space group P4_2/mnm."]}, "run_times": {"this_property": ["Our DFT code, r²SCAN single point (12 atoms, 96 k-points): 5 s on 4 vCPUs (AMD EPYC).", "Our DFT code, HSE06 single point (12 atoms, 108 k-points): 21 s on 16 vCPUs (AMD EPYC).", "Our DFT code, r²SCAN single point with band energies (12 atoms, 216 k-points, bands at 4 k-points): 8 s on 4 vCPUs (AMD EPYC).", "Our DFT code, r²SCAN DFPT Γ-point phonons, permittivity and Born charges with their ground state (12 atoms, 150 k-points, further k-points of its own for the field's response): 25 s on 16 vCPUs (AMD EPYC).", "pydefect, finite-size charge corrections, 19 runs: 2 to 4 s each on 4 vCPUs, summing to 47 s.", "Its runs, timed or not, include those on the perfect crystal, and the semilocal search for the defect's structures."]}}